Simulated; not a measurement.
{"formula": "Ba3PuO6", "space_group": "P2_1/c", "property": "orbital make-up of the electronic states", "method": {"name": "r²SCAN+U (U = 1 eV on Pu), with Löwdin's projections of the states", "program": "dft", "known_error": "We haven't tested it with a U on an f shell, and without a U another choice of orbitals often changes a share by 10 to 60% of itself, and typically moves a centre by 0.1 eV, or by 0.3 for an early metal's d and 0.7 for a metal's p."}, "notes": ["The DFT code projects the states on free atoms' orbitals, made orthogonal by Löwdin's method, and our own script averages over energy, so counts and shares are approximate.", "A shell's centre is the mean energy of the middle 80% of its filled states, over all its element's atoms, and its marks are the means around their 10% and 90% points. Its count includes its share of the bonds, so a formally empty shell has one too.", "What a shell has below the lowest energy that is counted, as in the 2s bands of N, O and F, is left out, so its count can be short.", "Energies are from the valence-band top, and states are counted down to −12 eV, or −17 for Ba 5p. A shell may have gaps between its marks, so its centre is a mean and needn't be a level. Weight in a distant band can pull a mark far out, and the centre too.", "The U lowers the filled states of the shell that it acts on and raises the empty ones, so these figures depend on its size.", "In reality the 5f states of Pu are much changed by spin–orbit coupling and by correlation, which are left out, so their figures are only a rough guide.", "The shares of the highest filled and the lowest empty state are means over any states that are degenerate with them. Those within 0.3 eV can differ, since a flatter band nearby can outweigh that state.", "The rest of the states lies in shells that aren't named, such as most elements' outer s, or in no orbital, as between the atoms. Most metals' empty p shells aren't projected on, so their neighbours' counts and shares take in part of that weight.", "The empty d shell of Ba is projected on for the shares, and not for the counts.", "The d shells of Ba and Pu are wide enough to take in part of the neighbours' states, so their weight in the filled states can be too high.", "These states are calculated without spin–orbit coupling, which would split Ba 5p.", "The remaining notes are on the crystal's structure and ground state.", "With spin–orbit coupling a gap in r²SCAN+U is usually too narrow, so it needn't be nearer the real one than the gap without.", "r²SCAN+U can choose the wrong magnetic order, or give one to a crystal that really has none."], "caution": "The crystal's structure or ground state is in some doubt; see the notes after the results.", "values": {"filled_shells": {"Ba 5p": {"electrons_per_atom": 5.9, "centre_eV": -11.37, "lower_mark_eV": -11.8, "upper_mark_eV": -10.3}, "Pu 6d": {"electrons_per_atom": 1.7, "centre_eV": -3.33, "lower_mark_eV": -5.9, "upper_mark_eV": -2.9}, "Pu 5f": {"electrons_per_atom": 4.7, "centre_eV": -1.99, "lower_mark_eV": -2.9, "upper_mark_eV": -0.4}, "O 2p": {"electrons_per_atom": 4.9, "centre_eV": -2.28, "lower_mark_eV": -3.5, "upper_mark_eV": -1.1}}, "shares_within_0.3_eV_of_the_valence_band_top_percent": {"Pu 5f": 56, "O 2p": 36, "Ba 5d": 5, "the rest": 3}, "shares_within_0.3_eV_of_the_conduction_band_bottom_percent": {"Pu 5f": 79, "O 2p": 16, "Ba 5d": 3, "the rest": 2}, "shares_of_the_highest_filled_state_percent": {"Pu 5f": 54, "O 2p": 42, "Ba 5d": 2, "the rest": 3}, "shares_of_the_lowest_empty_state_percent": {"Pu 5f": 81, "O 2p": 13, "Ba 5d": 4, "the rest": 2}}, "structure": {"cell": {"a": 6.288, "b": 6.475, "c": 10.923, "beta": 124.79}, "sites": [["Ba", "2a", 0, 0, 0], ["Ba", "4e", 0.256, 0.0418, 0.7464], ["Pu", "2d", 0.5, 0, 0.5], ["O", "4e", 0.1788, 0.053, 0.2822], ["O", "4e", 0.2736, 0.672, 0.0408], ["O", "4e", 0.395, 0.239, 0.0677]], "relaxed_in": "r²SCAN+U (U = 1 eV on Pu)", "starting_structure": "a guess, made by putting other elements into another crystal's structure, and relaxing or resizing it with learned potentials"}, "ground_state": {"method": "r²SCAN+U", "program": "dft", "energy_above_hull_meV_per_atom": 0, "magnetic_order": "antiferromagnetic"}, "notes_on_the_results": {"notes": ["The highest energy at which Ba 5p holds most of the states is −10.79 eV, and the next band begins 6.85 eV above that.", "The remaining notes are on the crystal's structure and ground state.", "The ground state's moments on plutonium are the spins alone, without the orbital moments that spin–orbit coupling brings. The real moments on plutonium, and their order, may be quite different, or they may vanish.", "The electrons with a U may settle in several states, and this is the lowest that a search found in this cell.", "The ground state's band edges weren't searched for again with spin–orbit coupling, so its gap with that may be too wide."]}, "run_times": {"this_property": ["r²SCAN+U single point with density of states, 2 runs (40 atoms, 36 k-points, 324-point k-mesh for the density of states, spin-polarised): 8.8 to 10 min each on 16 vCPUs (Intel Xeon).", "Of these, the runs added for the analysis of the shells (methods run: r²SCAN+U) used 2.8 vCPU-hours.", "Of these, the runs added for the analysis of the band edges (methods run: r²SCAN+U) used 2.3 vCPU-hours.", "A calculation may also rest on runs that weren't added for it."]}}